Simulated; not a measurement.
{"property": "core-level binding energies and their shifts (XPS)", "surface": "Ru(0001), with a full layer of H in fcc hollows", "species": "SiH3(NEt2) ((diethylamino)silane), adsorbed whole. Its Si is bonded to 3 Ru of the surface; 2 of its H are each bonded to 1 Ru of the surface. Within the slab 3 Ru–H bonds formed.", "structure_from": "r²SCAN+rVV10 in our DFT code relaxed it, after a search with a learned potential. It's the lowest structure found in which the adsorbate stays whole, and its reactions, which may lead lower, weren't searched for. In that functional it lies at -0.76 eV from the clean slab and the free adsorbate.", "series": ["Core levels after adsorption of the monoaminosilanes on Ru(0001), with a full layer of H in fcc hollows, changing the amino group", "Core levels after adsorption of SiH3(NEt2) on Ru(0001), changing how the surface is ended"], "slab": "The slab was cut from the bulk crystal, with 4 atomic layers. The lowest 2 are held at the bulk's places. Here its cell has 64 Ru, 29 H, Si, 4 C and N in all, on 1.01 nm², which makes 0.99 of the added species per nm².", "definition": "A binding energy is the energy that takes one electron out of that atom's core shell, with the other electrons relaxed and the nuclei held, as in the main line of an X-ray photoelectron spectrum (XPS). It counts from the Fermi level. For a shift from a gas, the clean face's work function is added. A shift is this line less the other, so that a positive one is a higher binding energy. Its initial-state part is the change in the depth of the shell's Kohn–Sham level without a hole, and its final-state part is the rest, which is negative where the hole is better screened. Satellites, multiplets and vibrations are left out.", "method": "Plane-wave PAW DFT in VASP 6.6.1, in r²SCAN, RPBE and PBEsol, all on that one structure, with a cutoff of 450 eV, real-space projectors, Gaussian smearing of 0.15 eV, a shifted 3×3 mesh, and the Coulomb kernel cut off across the vacuum. The PAW files are Ru, H, Si_GW, C and N_GW. Each energy is the difference of two self-consistent total energies, with and without the hole (ΔSCF). The hole is spherical and has no spin, and the rest of the core is frozen. The runs have no spin. The electron goes to the Fermi level. Our own classical correction, for a charge and its mirror image with the calculated dipole, takes out the repulsion of the hole's periodic images. Charges are Bader's, from critic2, and count the hole's own. They're only a rough guide to a shift, since a hole makes its atom's basin swell, and the border between two atoms of one element moves easily. So a species' gain of Bader electrons overstates what the hole draws from the slab, most of all where its atom is bonded to the surface. A bond here is a distance within about 0.4 Å of the sum of two covalent radii. For H that is 0.3 Å, but one of the species' that bridges to the surface stays bonded until it's about a fifth further off than in the free molecule.", "scale": "The calculation gives only differences, so each functional is made to match one measured line of each element, which no shift depends on: Si 2p3/2 at 107.1 eV in SiH4 gas (our estimate from the 107.3 eV that Ozaki et al., 2016 give for Si 2p, which we take for the doublet's centre); N 1s at 405.52 eV in NH3 gas (as given by Jana and Herbert, 2023); C 1s at 290.84 eV in CH4 gas (as given by Wang and Chong, 2025); Ru 3d5/2 at 280 eV from the Fermi level in ruthenium (as given by the X-Ray Data Booklet).", "known_errors": "Our lab check was on faces of metals, clean and with atoms or small molecules. r²SCAN missed 19 measured shifts of the substrate's own top atoms by 0.07 eV on average, or 20% of their mean size (RPBE by 0.06 eV and PBEsol by 0.06 eV), and by 0.1 at most, and had the right sign in 15 of the 15 of 0.2 eV or more. It missed 34 binding energies by 0.20 eV on average, or 0.05% (RPBE by 0.26 eV and PBEsol by 0.27 eV), and by 0.7 at most. In a change of those from one species or surface to another it missed by 0.29 eV, or 23% of the changes' mean size. That met our own marks. It had no case like this one, with such a species on this sort of substrate, so these values' errors may be larger. On the molecules by which we chose the PAW files, r²SCAN's shifts differed on average from those of all-electron PySCF, whose whole core relaxes, by 0.18 eV for Si (7%; 6 molecules; 0.11 eV in the final-state part alone), 0.04 eV for N (1%; 8 molecules; 0.02 eV in the final-state part alone), 0.05 eV for C (1%; 10 molecules; 0.03 eV in the final-state part alone) and 0.34 eV for Ru (5%; 3 molecules; 0.07 eV in the final-state part alone). In tests on Al, Cu or Ru, a line moved by 0.02 eV on average and 0.07 at most with the holes twice as far apart, at the same coverage (6 holes, in PBEsol); by 0.01 eV on average and 0.02 at most with a finer k-mesh (6 holes, in PBEsol); by 0.04 eV on average and 0.14 at most with a cutoff of 600 eV and exact projectors (6 holes, in r²SCAN). At the top of a tall species the holes' distance moved one by 0.11 eV. No thicker slab of a metal was tested. No shift of a surface species from a free molecule was checked against measurements, and such a one also has the error of the face's vacuum level. The lines are for this coverage, and include the field of the species in the other cells. In three PBEsol tests outside metals, a quarter of the coverage moved a line by 0.14 to 0.37 eV, or 14 to 27% of the species' change to the vacuum level. A line also depends on its structure: bonds 0.02 Å shorter moved one molecule's Hf 4f by 0.22 eV.", "substrate": {"about": "Its own lines are of a hole in a supercell of 96 atoms of the bulk crystal, at the slab's calculated lattice. The scales' crystals have lattices of their own, so even a pure metal's line can differ a little from the one that sets its scale.", "binding_energy_eV": {"Ru 3d5/2": {"r²SCAN": 279.99, "RPBE": 280.0, "PBEsol": 279.99}}, "clean_face's_work_function_eV": {"r²SCAN": 5.0, "RPBE": 4.84, "PBEsol": 5.03}, "work_function_with_the_species_in_r²SCAN_eV": 4.01}, "lines": [{"line": "Si 2p3/2", "atom": "Si1", "which_is": "Si in SiH3(NEt2), bonded to 3 H and N, and to 3 Ru of the surface", "atoms_like_it_with_itself": 1, "bond_lengths_ang": {"H": [1.5, 1.72, 1.73], "N": [1.76], "surface Ru": [2.38, 2.38, 2.9]}, "height_over_the_clean_face's_outermost_heavy_atom_ang": 2.2, "binding_energy_eV": {"r²SCAN": 100.38, "RPBE": 100.38, "PBEsol": 100.39}, "shifts": [{"from": "free SiH3(NEt2)'s Si bonded to 3 H and N", "eV": {"r²SCAN": -1.16, "RPBE": -1.26, "PBEsol": -1.1}, "initial-state_part_in_r²SCAN_eV": 1.81, "final-state_part_in_r²SCAN_eV": -2.97}], "in_r²SCAN": {"bader_charge_without_and_with_the_hole_e": [2.31, 1.33], "species'_gain_of_bader_electrons_with_the_hole": 1.09, "correction_for_the_hole's_images_already_included_eV": -0.01}}, {"line": "N 1s", "atom": "N2", "which_is": "N in SiH3(NEt2), bonded to 2 C and Si", "atoms_like_it_with_itself": 1, "bond_lengths_ang": {"C": [1.47, 1.48], "Si": [1.76]}, "height_over_the_clean_face's_outermost_heavy_atom_ang": 2.8, "binding_energy_eV": {"r²SCAN": 398.15, "RPBE": 398.19, "PBEsol": 398.35}, "shifts": [{"from": "free SiH3(NEt2)'s N bonded to 2 C and Si", "eV": {"r²SCAN": -0.81, "RPBE": -0.89, "PBEsol": -0.76}, "initial-state_part_in_r²SCAN_eV": 1.78, "final-state_part_in_r²SCAN_eV": -2.59}], "in_r²SCAN": {"bader_charge_without_and_with_the_hole_e": [-1.48, -1.31], "species'_gain_of_bader_electrons_with_the_hole": 0.61, "correction_for_the_hole's_images_already_included_eV": -0.08}}, {"line": "C 1s", "atom": "C3", "which_is": "C in SiH3(NEt2), bonded to 2 H, N and C", "atoms_like_it_with_itself": 2, "bond_lengths_ang": {"H": [1.09, 1.09], "N": [1.47], "C": [1.52]}, "height_over_the_clean_face's_outermost_heavy_atom_ang": 3.5, "binding_energy_eV": {"r²SCAN": 285.56, "RPBE": 285.56, "PBEsol": 285.57}, "shifts": [{"from": "free SiH3(NEt2)'s C bonded to 2 H, N and C", "eV": {"r²SCAN": -0.83, "RPBE": -0.92, "PBEsol": -0.82}, "initial-state_part_in_r²SCAN_eV": 1.08, "final-state_part_in_r²SCAN_eV": -1.91}], "in_r²SCAN": {"bader_charge_without_and_with_the_hole_e": [0.32, -0.75], "species'_gain_of_bader_electrons_with_the_hole": 0.5, "correction_for_the_hole's_images_already_included_eV": -0.14}}, {"line": "C 1s", "atom": "C4", "which_is": "C in SiH3(NEt2), bonded to 3 H and C", "atoms_like_it_with_itself": 2, "bond_lengths_ang": {"H": [1.09, 1.09, 1.09], "C": [1.52]}, "height_over_the_clean_face's_outermost_heavy_atom_ang": 3.8, "doubt": "With a hole in every cell the work function is under 2 eV, so the species probably draws too many electrons. In one such test, putting the holes twice as far apart cut those by 30%, and the line by 0.11 eV.", "binding_energy_eV": {"r²SCAN": 284.82, "RPBE": 284.87, "PBEsol": 284.82}, "shifts": [{"from": "free SiH3(NEt2)'s C bonded to 3 H and C", "eV": {"r²SCAN": -0.66, "RPBE": -0.74, "PBEsol": -0.67}, "initial-state_part_in_r²SCAN_eV": 0.96, "final-state_part_in_r²SCAN_eV": -1.62}], "in_r²SCAN": {"bader_charge_without_and_with_the_hole_e": [0.04, -1.1], "species'_gain_of_bader_electrons_with_the_hole": 0.44, "range_of_the_like_atoms'_initial-state_shifts_from_this_one_eV": [0.0, 0.15], "correction_for_the_hole's_images_already_included_eV": -0.19}}, {"line": "Ru 3d5/2", "atom": "Ru5", "which_is": "surface Ru bonded to 4 H and 9 Ru, and to Si of the species", "atoms_like_it_with_itself": 2, "bond_lengths_ang": {"H": [1.66, 1.83, 1.85, 1.93], "Ru": "2.70 to 2.86", "species Si": [2.38]}, "height_over_the_clean_face's_outermost_heavy_atom_ang": 0.3, "binding_energy_eV": {"r²SCAN": 279.98, "RPBE": 279.98, "PBEsol": 279.92}, "shifts": [{"from": "the substrate's own line", "eV": {"r²SCAN": -0.01, "RPBE": -0.02, "PBEsol": -0.07}, "initial-state_part_in_r²SCAN_eV": -0.14, "final-state_part_in_r²SCAN_eV": 0.13}], "in_r²SCAN": {"bader_charge_without_and_with_the_hole_e": [0.03, -0.26], "correction_for_the_hole's_images_already_included_eV": 0.0}}, {"line": "Ru 3d5/2", "atom": "Ru6", "which_is": "surface Ru bonded to H and 12 Ru", "atoms_like_it_with_itself": 3, "bond_lengths_ang": {"H": [2.01], "Ru": "2.61 to 2.83"}, "height_over_the_clean_face's_outermost_heavy_atom_ang": -2.1, "binding_energy_eV": {"r²SCAN": 280.05, "RPBE": 280.05, "PBEsol": 280.04}, "shifts": [{"from": "the substrate's own line", "eV": {"r²SCAN": 0.05, "RPBE": 0.05, "PBEsol": 0.05}, "initial-state_part_in_r²SCAN_eV": 0.08, "final-state_part_in_r²SCAN_eV": -0.03}], "in_r²SCAN": {"bader_charge_without_and_with_the_hole_e": [0.04, -0.26], "correction_for_the_hole's_images_already_included_eV": 0.0}}, {"line": "Ru 3d5/2", "atom": "Ru7", "which_is": "surface Ru bonded to 3 H and 9 Ru, and to Si of the species", "atoms_like_it_with_itself": 1, "bond_lengths_ang": {"H": [1.87, 1.87, 1.93], "Ru": "2.65 to 2.75", "species Si": [2.9]}, "height_over_the_clean_face's_outermost_heavy_atom_ang": 0.1, "binding_energy_eV": {"r²SCAN": 279.73, "RPBE": 279.75, "PBEsol": 279.75}, "shifts": [{"from": "the substrate's own line", "eV": {"r²SCAN": -0.26, "RPBE": -0.25, "PBEsol": -0.25}, "initial-state_part_in_r²SCAN_eV": -0.16, "final-state_part_in_r²SCAN_eV": -0.1}], "in_r²SCAN": {"bader_charge_without_and_with_the_hole_e": [0.2, -0.1], "correction_for_the_hole's_images_already_included_eV": 0.0}}], "agreement_of_the_functionals": {"shifts_whose_sign_they_agree_on": 5, "shifts_whose_sign_they_disagree_on": 0, "other_shifts_within_0.1_eV_of_zero_in_one_or_more": 2, "their_mean_span": "0.08 eV, or 14% of the shifts' mean size"}, "clean_face's_top_atoms'_binding_energies_in_r²SCAN_eV": ["Ru bonded to 3 H and 9 Ru, 0.0 Å deep: 279.77", "Ru bonded to 12 Ru, 2.1 Å deep: 280.10"], "structure": {"about": "In Å, with z along the outward normal. The atoms with lines are numbered, and the rest of the species and the slab's nearest atoms follow.", "cell_ang": [[10.788, 0.0, 0.0], [-5.394, 9.343, 0.0], [0.0, 0.0, 22.0]], "atoms": ["Si1 0.00 0.00 0.00", "N2 0.00 -1.63 0.65", "C3 1.24 -2.11 1.29", "C4 -1.30 -3.52 1.68", "Ru5 -1.39 0.32 -1.91", "Ru6 1.35 -1.23 -4.27", "Ru7 0.00 -2.04 -2.06", "H -0.02 0.99 1.12", "H -1.68 0.29 -0.27", "H 1.68 0.30 -0.27", "C -1.23 -2.04 1.35", "C 1.44 -1.61 2.72", "H -2.30 -3.76 2.04", "H -0.59 -3.80 2.45", "H -1.11 -4.13 0.79", "H -2.07 -1.78 0.70", "H -1.36 -1.45 2.27", "H 2.08 -1.78 0.68", "H 1.25 -3.20 1.26", "H 0.65 -1.97 3.39", "H 2.39 -1.97 3.11", "H 1.45 -0.52 2.76", "Ru 1.40 0.32 -1.90", "H -2.86 -0.54 -1.16", "H 2.85 -0.53 -1.17", "H -1.38 1.99 -1.16", "H -1.43 -2.84 -1.17", "H 1.42 -2.86 -1.17", "H 0.00 -0.38 -3.05", "H 1.37 2.00 -1.16", "H 0.02 -5.12 -1.15", "Ru 2.72 -2.04 -2.19", "Ru 2.69 -2.00 -6.39", "Ru 0.00 -2.00 -6.39", "Ru 1.34 0.33 -6.39", "Ru 0.00 -3.54 -4.25", "Ru 4.04 -1.23 -4.29", "Ru 2.70 -3.56 -4.29", "Ru 1.35 -4.36 -2.19", "Ru -1.36 -4.36 -2.18", "H -2.70 -5.13 -1.13", "Ru 2.70 1.11 -4.28", "Ru -4.07 0.33 -2.20", "Ru -1.36 -1.23 -4.27", "Ru 0.00 1.13 -4.27", "Ru -2.73 -2.04 -2.18"]}, "run_times": ["the ground state of a slab in VASP, in PBEsol and then RPBE and then r²SCAN (99 atoms): 2,235 s on 16 vCPUs (Intel Xeon).", "a core hole of a slab in VASP, in PBEsol and then RPBE and then r²SCAN, 7 runs (99 atoms): 1,403 to 3,073 s each on 16 vCPUs (AMD EPYC, Intel Xeon)."]}